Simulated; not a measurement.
{"formula": "Ca2PtZn6", "space_group": "P-3m1", "property": "surface energy and work function", "of": {"face": "(1 0 -1 1)", "termination": "Ca, with Zn at 0.58 Å beneath it as cut"}, "method": {"name": "r²SCAN on a slab", "program": "dft", "known_error": "In our r²SCAN tests, work functions were 0.2 eV too low on average and up to 0.7 (37 faces of 16 crystals), and five elements' mean surface energies within 21% of measurement; compounds' are untested."}, "notes": ["The surface stress is rough: in our test on one face of a metal, it went from 0.8 to 1.9 N/m with the mesh and the thickness.", "The cut breaks 32.7 Ca–Zn (3.04 to 3.52 Å), 14.0 Zn–Zn (2.59 to 2.92 Å), 4.7 Ca–Ca (3.60 Å), 4.7 Ca–Pt (3.32 Å) and 4.7 Pt–Zn (2.62 Å) bonds per nm², for the two new faces together.", "The slab is bare and stoichiometric. A learned potential (PET-OMat) chose its cut and starting positions, from which r²SCAN relaxed it. A reconstruction may have been missed, and no other thickness was tried.", "The values leave out spin–orbit coupling."], "caution": "Some of these results are doubtful; see the notes after them.", "values": {"surface_energy_J_per_m2": 1.02, "work_function_eV": 2.62, "tensile_surface_stress_averaged_over_directions_N_per_m": 0.5, "outer_atoms_move_out_from_slab_middle_A": {"Ca": -0.09}}, "structure": {"cell": {"a": 5.578, "c": 5.973}, "sites": [["Ca", "2d", "1/3", "2/3", 0.1348], ["Pt", "1a", 0, 0, 0], ["Zn", "6i", 0.1747, 0.8253, 0.6645]], "relaxed_in": "r²SCAN", "starting_structure": "a calculated one from the Alexandria database", "slab": {"atoms": 27, "thickness_A": 11.3, "surface_cell": {"a": 5.58, "b": 8.17, "gamma": 70.0}}}, "ground_state": {"method": "r²SCAN", "program": "dft", "energy_above_hull_meV_per_atom": 39, "magnetic_order": "none"}, "notes_on_the_results": {"notes": ["Another cut of this face, which the learned potential puts about as low or lower, wasn't calculated to the end or failed a check."]}, "run_times": {"this_property": ["The learned potential PET-OMat, first guess at the structure, which DFT may not use (9 atoms): 10 s on 4 vCPUs (AMD EPYC).", "The learned potential PET-OMat, screening and relaxations of candidate slabs, 3 runs (at most 112 atoms): from 31 s (1 face) to 3.6 min (13 faces) on 16 vCPUs (Intel Xeon), summing to 4.8 min.", "r²SCAN relaxation in a fixed cell, 4 runs (27 atoms, 49 k-points, cell with vacuum): from 14 s (4 steps) to 92 s (7 steps) on 16 vCPUs, summing to 3.2 min.", "r²SCAN single point, 7 runs: from 9 s (9 atoms, 1,100 k-points) to 66 s (27 atoms, 100 k-points, cell with vacuum) on 16 vCPUs, summing to 4.1 min.", "Together these used 3.2 vCPU-hours.", "These runs were for 4 cuts of its faces together."]}}